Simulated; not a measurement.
{"formula": "Y5Au4In", "space_group": "P4/mmm", "property": "relaxed structure and formation energy", "method": {"name": "r²SCAN", "program": "our DFT code", "known_error": "On alloys and other crystals with few anions or none in our tests, it missed measured formation enthalpies by 0.05 eV per atom and volumes by 1.5% on average. Its competing phases and elements may have used any of our builds. Put on one zero, their energies agreed within 0.13 meV per atom in nine of ten, but about one magnetic run in fifty ended in another state."}, "notes": ["A learned potential took the relaxation's first steps, and DFT finished it. No distortion of lower symmetry was looked for, except any that an order of spins or orbitals brings, so the crystal may be unstable against one.", "The values with spin–orbit coupling rest on a further run, with no atom moved. All the others leave it out. In our tests on six compounds, our DFT code and VASP differed by 0.01 eV per atom on average in the coupling's effect on the formation energy.", "The hull is built from a list of measured and predicted phases of these elements, in the same method. Most of those were relaxed by a learned potential and then loosely by DFT, which in a few left the potential's cell as it was.", "In our tests the cohesive energies of 22 transition metals missed by 0.4 eV per atom on average, and a compound carries its elements' errors in proportion.", "The states at the Fermi level are averaged over about 0.1 eV.", "A label such as Y1 counts that element's sites, in the structure's order.", "The formation energy is relative to hcp Y (ferromagnetic in r²SCAN, unlike the real metal; the moments lower that metal by about 40 meV per Y atom), fcc Au and tetragonal In.", "Our list of phases has no other structure of this formula, so none was compared."], "values": {"formation_energy_eV_per_atom": -0.855, "energy_above_hull_meV_per_atom": 37, "cohesive_energy_eV_per_atom": 4.52, "band_gap_eV": 0.0, "states_at_fermi_level_per_eV_per_atom": 0.58, "unenhanced_sommerfeld_coefficient_mJ_per_K2_per_mol_of_atoms": 1.36, "density_g_per_cm3": 9.41, "volume_Å3_per_atom": 23.79, "magnetic_order": "none", "formation_energy_with_spin_orbit_eV_per_atom": -0.877, "band_gap_with_spin_orbit_eV": 0.0, "states_at_fermi_level_with_spin_orbit_per_eV_per_atom": 0.54, "dimensions_of_bonding": 3, "is_polar": false, "nearest_neighbours_Å": {"Y–Au": 3.07, "Y–In": 3.27}, "neighbours": {"Y1": "8 Au at 3.11 Å and 6 Y (2 at 3.57 and 4 at 3.60 Å)", "Y2": "8 Au (4 at 3.11 and 4 at 3.14 Å) and 6 Y (1 at 3.56, 1 at 3.57 and 4 at 3.60 Å)", "Y3": "4 Au at 3.07 Å, 4 In at 3.27 Å and 5 Y (1 at 3.56 and 4 at 3.60 Å)", "Au1": "8 Y at 3.11 Å and 6 Au (1 at 3.56, 4 at 3.60 and 1 at 3.62 Å)", "Au2": "8 Y (4 at 3.07 and 4 at 3.14 Å) and 5 Au (4 at 3.60 and 1 at 3.62 Å)", "In": "8 Y at 3.27 Å and 4 In at 3.60 Å"}, "shortest_distances_of_other_pairs_Å": {"Au–In": 3.79}, "lowest_mixture_of_other_formulas": [{"formula": "YAu", "space_group": "Cmcm", "share_of_atoms": 0.733, "formation_energy_eV_per_atom": -0.957, "structure_is_from": "the Materials Project"}, {"formula": "Y5Au2In4", "space_group": "Pbam", "share_of_atoms": 0.183, "formation_energy_eV_per_atom": -0.771, "structure_is_by_analogy": true}, {"formula": "Y3In2", "space_group": "I4/mcm", "share_of_atoms": 0.083, "formation_energy_eV_per_atom": -0.592, "structure_is_by_analogy": true}], "energy_above_that_mixture_meV_per_atom": 37}, "structure": {"cell": {"a": 3.598, "c": 18.375}, "sites": [["Y", "1a", 0, 0, 0], ["Y", "2g", 0, 0, 0.1942], ["Y", "2g", 0, 0, 0.3878], ["Au", "2h", 0.5, 0.5, 0.0969], ["Au", "2h", 0.5, 0.5, 0.294], ["In", "1d", 0.5, 0.5, 0.5]], "relaxed_in": "r²SCAN", "before_relaxation": {"source": "a calculated one from the Alexandria database", "space_group": "P4/mmm", "cell": {"a": 3.599, "c": 18.628}, "sites": [["Y", "1a", 0, 0, 0], ["Y", "2g", 0, 0, 0.1951], ["Y", "2g", 0, 0, 0.3886], ["Au", "2h", 0.5, 0.5, 0.0969], ["Au", "2h", 0.5, 0.5, 0.2935], ["In", "1d", 0.5, 0.5, 0.5]]}}, "notes_on_the_results": {"notes": ["The relaxed crystal is itself among the listed phases, one from Alexandria.", "No lower state came from starting with parallel or opposed spins."]}, "run_times": {"relaxation_and_ground_state": ["The learned potential PET-MAD, first guess at the structure, which DFT may not use (10 atoms): 13 s on 4 vCPUs (AMD EPYC).", "Our DFT code, r²SCAN single point, 12 runs: from 10 s (10 atoms, 128 k-points, light settings) to 28 s (10 atoms, 128 k-points, spin-polarised, light settings) on 4 vCPUs (AMD EPYC), summing to 3.7 min.", "Our DFT code, r²SCAN single point (20 atoms, 81 k-points, spin-polarised, light settings): 13 s on 16 vCPUs (AMD EPYC).", "Our DFT code, r²SCAN relaxation, 2 runs (10 atoms): 12 s (162 k-points, 5 steps) and 14 s (392 k-points, 4 steps) on 16 vCPUs (AMD EPYC).", "Our DFT code, r²SCAN single point with band energies (10 atoms, 256 k-points, bands at 124 k-points): 12 s on 16 vCPUs (AMD EPYC).", "Our DFT code, r²SCAN single point with density of states (10 atoms, 98 k-points, 784-point k-mesh for the density of states): 24 s on 4 vCPUs (AMD EPYC).", "Our DFT code, r²SCAN+SOC single point with density of states (10 atoms, 98 k-points, 784-point k-mesh for the density of states): 20 s on 16 vCPUs (AMD EPYC).", "Together these used 36 vCPU-minutes."]}}